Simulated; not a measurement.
{"formula": "C12H12N2O4S2", "space_group": "C2/c", "property": "band gap", "method": {"name": "HSE06, without phonons or spin–orbit coupling, but for the values that name the coupling", "program": "dft", "known_error": ""}, "notes": ["Coordinates of k are in the reciprocal axes of the conventional cell."], "structure": {"cell": {"a": 18.848, "b": 8.288, "c": 8.497, "beta": 97.09}, "sites": [["C", "4e", 0, 0.075, 0.25], ["C", "4e", 0, 0.4121, 0.25], ["C", "8f", 0.0392, 0.1591, 0.3724], ["C", "8f", 0.0418, 0.3275, 0.3694], ["C", "8f", 0.0884, 0.4086, 0.5002], ["C", "8f", 0.1536, 0.3324, 0.0588], ["C", "8f", 0.2234, 0.2924, 0.3066], ["H", "4e", 0, 0.5426, 0.25], ["H", "4e", 0, 0.9442, 0.25], ["H", "8f", 0.0694, 0.0958, 0.47], ["H", "8f", 0.1047, 0.4057, 0.8459], ["H", "8f", 0.1898, 0.1921, 0.3357], ["H", "8f", 0.2296, 0.2531, 0.7416], ["H", "8f", 0.2388, 0.3703, 0.4079], ["O", "8f", 0.1009, 0.3445, 0.6305], ["O", "8f", 0.183, 0.3967, 0.1931], ["N", "8f", 0.1144, 0.4426, 0.9614], ["S", "8f", 0.1607, 0.1436, 1.0028]], "relaxed_in": "r²SCAN+rVV10", "starting_structure": "a measured one from the Crystallography Open Database"}, "values": {"band_gap_eV": 3.37, "gap_type": "direct", "valence_top_at": "Γ", "conduction_bottom_at": "Γ", "least_direct_gap_eV": 3.37, "band_gap_with_spin_orbit_eV": 3.37}, "ground_state": {"method": "r²SCAN+rVV10", "program": "dft", "energy_above_hull_meV_per_atom": 234, "band_gap_eV": 2.51, "magnetic_order": "none"}, "notes_on_the_results": {"notes": ["The conduction bands are as low at the zone-boundary point k = (1, 0, 0), to within 0.01 eV.", "Spin–orbit coupling doesn't change the gap in r²SCAN on this structure, and so is taken not to change HSE06's."]}, "run_times": {"this_property": ["HSE06 single point with band energies (64 atoms, 18 k-points, bands at 4 k-points): 52 s on 32 vCPUs (Intel Xeon).", "r²SCAN single point, 2 runs (64 atoms): 5 s (18 k-points) and 22 s (75 k-points) on 16 vCPUs.", "r²SCAN single point with band energies, 2 runs (64 atoms, 18 k-points): 13 s (bands at 5 k-points) and 14 s (bands at 58 k-points) on 16 vCPUs.", "r²SCAN+SOC single point with band energies (64 atoms, 18 k-points, with a search for the band edges over many further k-points): 20 s on 16 vCPUs (AMD EPYC).", "Together these used 47 vCPU-minutes.", "Of these, the runs added for a study of the band edges with spin–orbit coupling (methods run: r²SCAN, r²SCAN+SOC) used 20 vCPU-minutes.", "A calculation may also rest on runs that weren't added for it."]}}